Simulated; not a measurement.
{"property": "capture of carriers at a defect's level", "host": "β-Ga₂O₃", "formula": "Ga2O3", "space_group": "C2/m", "defect": "a vacancy of O", "symbol": "v_O", "level": "(+2/+1)", "lies_on": "site 2 of O's 3 kinds (4 Ga at a mean 2.01 Å in the crystal)", "method": "Every value is calculated by DFT, and not measured, in our plane-wave PAW DFT code. Each is under its method's name: the screened hybrid HSE06; DD-r²SCAN, which is r²SCAN with a share of 1/ε∞ = 0.265 of unscreened exact exchange; the middle-range hybrid HISS; or plain r²SCAN, whose gap is too narrow. The cell has 170 sites, on r²SCAN's lattice, with one mean-value k-point and smooth cutoffs centred on 510 eV (HSE06 and HISS) and 540 eV (DD-r²SCAN and r²SCAN). Each charge's start came from a search of many sites, shapes and spins in r²SCAN and HSE06, on an earlier build. HSE06 relaxed those starts. To find two states that a downhill path joins, one charge's structure is then given the other charge and relaxed. Each method relaxed both states at those spins, and followed each along the line through the minima, with closed shells kept unpolarised. Lower electronic states were searched for at both minima's structures, and not at the other points. The points take a looser SCF tolerance than the default, which moved a test's energy by under 0.2 meV. Where the carrier leaves its orbital on the defect, the difference of the two curves is extended as a straight line. Levels have Kumagai and Oba's correction (Phys. Rev. B 89, 195205), and count from that method's own band edges. The ions beyond the cell are added, as a second vibration that a point charge displaces, to the relaxation energies, Huang–Rhys factors, light, barriers and cross-sections. Cross-sections follow Alkauskas, Yan and Van de Walle (Phys. Rev. B 90, 075202), on each method's anharmonic curves. All take HSE06's electron–phonon coupling with the bands within 26 meV of the edge, uncorrected for the cell's charge, and a point charge's Sommerfeld factor at HSE06's harmonic mean mass. That analysis is by our own code. There is no spin–orbit coupling, dispersion term, vibrational entropy or narrowing of the gap by vibrations.", "lab_check": {"result": "This kind missed most of the marks that were set before it was compared with measurements. Only its levels passed. The figures are HSE06's, mostly for Si, Ge and GaN, and no gate oxide or silicon nitride was checked.", "levels": "Passed in HSE06 and DD-r²SCAN, and missed in the other two. 55 of 57 were found, and missed by 0.13 eV on average (10% of the gap), and by up to 0.67. DD-r²SCAN's missed by 0.13, HISS's by 0.18 and r²SCAN's by 0.28. Differences within a host missed by 0.14 eV, which is 90% of their mean size, though those over 0.2 eV had the right sign in 93% of pairs. The only three in oxides (Ga₂O₃ and ZnO) were all about 0.4 eV too shallow (34 to 71% of their depth). HSE06's gaps of GaN and AlN are 8% too narrow, and the other hybrids' 5 to 16% too wide. Oxides' gaps may be further off.", "relaxation_energies": "Missed. 20 were too large by 0.17 eV on average (53% of the measured mean), as an offset and not a factor, and the other hybrids' were larger still. In GaN about 0.07 eV of that comes from how the measured ones are defined. Changes within a host were good to 28%, and those over 0.1 eV had the right sign in 96% of pairs. Ten phonon energies were 37% too low, largely as they leave out the ions beyond the cell.", "light": "Missed. All 16 energies were too low, by 0.45 eV on average (17%; DD-r²SCAN's missed by 12% and HISS's by 11%) and by up to 1.3 in ZnO, though changes over 0.2 eV within a host all had the right sign. Ten widths in GaN were within 11% on average, but their order was unreliable.", "cross_sections": "Missed badly. 30 of 44 got a value. The 16 that release under three times their relaxation energy were off by a median factor of 10, and by up to 10⁵. The other 14 were off by a median factor of about 6,000, and by up to 10¹⁰ or more, nearly all too low, as were all 7 at attractive centres.", "barriers": "Missed. The cross-sections' own had a value for only 11, which missed by 0.02 eV on average, or as much as their size. Of the 16 classical barriers on the curves, 8 were under 0.1 eV, and the rest were 0.12 to 2.3 eV. So a high barrier or a small cross-section here doesn't show that the real capture is slow."}, "known_error": "A random sample, of 69 levels of 25 defects, was repeated in HSE06 in a cell about twice as large, at one k-point. In gaps over 2 eV the levels moved by 0.3% of the gap on average, the relaxation energies by 1.5% of their mean and the barriers by 5% of theirs. In narrower gaps those were 1.3%, 7% and 27%, the last mostly in a few cases. Cross-sections typically moved under twofold, but at worst by over 10⁵ (in Ge). By the later, fuller set of those repeats, about one in nine distances between the minima, and one in seven Huang–Rhys factors, moved by 10% or more. Searching 26 crossings in all coordinates changed their barriers by about 20% of their mean, and lowered 5 by over 0.1 eV. In a small cell, VASP's HSE06 repeated 172 sums of the two relaxation energies to 0.3% of their mean in the wider gaps, and to 0.5% in the narrower. In one more it ended in another electronic state, and was 55% higher. A barrier that rests on an extended curve is rough. Searching 61 defects again, with three times the random moves, found a lower state at 7 of their 183 stable charges (4%).", "definitions": "Q is the mass-weighted distance along the straight line from the higher charge's minimum (x = 0) to the lower's (x = 1). A charge's relaxation energy is its energy at the other's structure above its own minimum. Its phonon energy is from the cell's curvature along Q about that minimum, and its Huang–Rhys factor counts the phonons in its relaxation. A barrier on the curves is the least classical energy at which the two states meet, with the carrier at its band's edge. Tunnelling or a crossing off the line can make a real activation energy far lower, and a repulsive centre's field adds to it. Marcus's is (released − λ)²/4λ, for the mean relaxation energy λ, where the two are within twofold. A capture is inverted if it releases more than the final charge's relaxation energy. Light's energies are vertical ones, between the level and that band's edge. They're given where they lie in the gap and both charges keep the carrier on the defect, and don't show that it glows. A width is at half height, for a Gaussian. It takes one vibration along the line for all those in the cell, and so is narrower than they would give wherever soft and stiff ones both take part. A cross-section is for direct capture by many phonons alone, into one final structure, and is the coefficient over √(3kT/m), with the density-of-states mass. It leaves out capture through excited or hydrogen-like states, other vibrations, Auger capture and light, so a real one can be far larger. The carrier is taken to be in its band, though many oxides trap holes by themselves. A host's atom between the sites, with an empty site beside it, has sometimes just swung aside by about 1 Å, with its bonds whole. A small v is a vacancy.", "notes_with_values_in_HSE06_unless_they_name_another_method": ["In this host HSE06 traps a hole with no defect, about 0.24 eV from its band's edge. So a defect binds one only by as much as its level is deeper than that.", "Some of these results are doubtful; see the notes after them."], "band_gap_eV": {"HSE06": 4.21, "DD-r²SCAN": 5.54, "HISS": 5.39, "r²SCAN": 3.02}, "level_above_valence_band_eV": {"HSE06": 3.9, "DD-r²SCAN": 4.65, "HISS": 4.72, "r²SCAN": 2.91}, "distance_between_the_minima_u½Å": {"HSE06": 2.8, "DD-r²SCAN": 2.97, "HISS": 3.06, "r²SCAN": 2.49}, "longest_move_of_an_atom_Å": {"HSE06": 0.16, "DD-r²SCAN": 0.18, "HISS": 0.19, "r²SCAN": 0.14}, "part_of_each_relaxation_energy_from_ions_beyond_the_cell_eV": 0.3, "states": [{"charge": 2, "net_spin_μB": 0, "structure_in_HSE06": "One Ga lies between the sites, with 4 O at 1.79 to 2.04 Å. A 4-fold site of Ga is empty, 1.02 Å from the Ga. A 4-fold site of O is empty, 2.87 Å from the Ga. The two empty sites are 1.87 Å apart.", "relaxation_energy_eV": {"HSE06": 1.05, "DD-r²SCAN": 1.22, "HISS": 1.29, "r²SCAN": 0.85}, "phonon_energy_meV": {"HSE06": 28, "DD-r²SCAN": 30, "HISS": 30, "r²SCAN": 27}, "Huang_Rhys_factor": {"HSE06": 30.0, "DD-r²SCAN": 35.0, "HISS": 37.0, "r²SCAN": 24.0}}, {"charge": 1, "net_spin_μB": 1, "structure_in_HSE06": "A 4-fold site of O is empty. Of the host's other atoms, these have drawn together: Ga–Ga from 3.62 to 2.87 Å and O–Ga from 3.30 to 2.11 Å.", "relaxation_is_a_rough_one_from_an_extended_curve_in": "HSE06, DD-r²SCAN, HISS and r²SCAN", "relaxation_energy_eV": {"HSE06": 0.88, "DD-r²SCAN": 0.95, "HISS": 1.0, "r²SCAN": 0.69}, "phonon_energy_meV": {"HSE06": 22, "DD-r²SCAN": 26, "HISS": 26, "r²SCAN": 18}, "Huang_Rhys_factor": {"HSE06": 30.0, "DD-r²SCAN": 29.0, "HISS": 31.0, "r²SCAN": 25.0}}], "electron_capture": {"reaction": "v_O(+2) + e⁻ → v_O(+1)", "centre": "attractive", "energy_released_eV": {"HSE06": 0.31, "DD-r²SCAN": 0.89, "HISS": 0.67, "r²SCAN": 0.12}, "barrier_rests_on_an_extended_curve_in": "HSE06, DD-r²SCAN, HISS and r²SCAN", "barrier_on_the_curves_eV": {"HSE06": 0.09, "DD-r²SCAN": 0.0, "HISS": 0.03}, "Marcus's_barrier_eV": {"HSE06": 0.11, "DD-r²SCAN": 0.01, "HISS": 0.05, "r²SCAN": 0.14}, "absorbed_light_that_frees_the_carrier_eV": {"HSE06": 1.35, "DD-r²SCAN": 2.12, "HISS": 1.96, "r²SCAN": 0.97}, "doubts_on_the_cross_section": "A value over 1.6e-13 cm² passes what s-wave scattering allows at 300 K, so it only shows that the capture is very fast.", "direct_multiphonon_cross_section_at_300_K_cm²": {"HSE06": 3.4e-13, "DD-r²SCAN": 1.4e-11, "HISS": 5.3e-12, "r²SCAN": 9.3e-14}, "its_range_among_the_hybrids_in_decades": 1.6, "in_HSE06": {"coupling_eV_per_u½Å": 0.29, "coupling_taken_at": "v_O(+1)", "Sommerfeld_factor_at_300_K": 15.0, "coefficient_at_300_K_cm³_per_s": 7.6e-06, "cross_section_cm²": {"150 K": 1.9e-13, "450 K": 4.4e-13}, "its_activation_energy_near_300_K_eV": 0.02}}, "hole_capture": {"reaction": "v_O(+1) + h⁺ → v_O(+2)", "centre": "repulsive", "energy_released_eV": {"HSE06": 3.9, "DD-r²SCAN": 4.65, "HISS": 4.72, "r²SCAN": 2.91}, "Marcus's_barrier_eV": {"HSE06": 2.24, "DD-r²SCAN": "over 2.5", "HISS": "over 2.5", "r²SCAN": 1.48}, "emitted_light_eV": {"HSE06": 2.85, "DD-r²SCAN": 3.43, "HISS": 3.43, "r²SCAN": 2.05}, "its_width_at_0_K_eV": {"HSE06": 0.53, "DD-r²SCAN": 0.55, "HISS": 0.56, "r²SCAN": 0.51}, "doubts_on_the_cross_section": "In HSE06 the capture releases over three times its relaxation energy, where one vibration gives far too little, and other routes usually take over. A point charge overstates the repulsion of so heavy or weakly screened a carrier.", "direct_multiphonon_cross_section_at_300_K_cm²": {"HSE06": "under 1e-24", "DD-r²SCAN": "under 1e-24", "HISS": "under 1e-24", "r²SCAN": "under 1e-24"}, "in_HSE06": {"coupling_eV_per_u½Å": 0.005, "coupling_taken_at": "v_O(+1)", "Sommerfeld_factor_at_300_K": 1.4e-05}}, "agreement_between_methods": {"the_level_lies": {"in the gap's upper half": "HSE06, DD-r²SCAN, HISS and r²SCAN"}, "the_lower_barrier_on_the_curves_is": {"the electron's": "HSE06, DD-r²SCAN, HISS and r²SCAN"}, "the_electron's_capture_is": {"not inverted": "HSE06, DD-r²SCAN, HISS and r²SCAN"}, "the_hole's_capture_is": {"inverted": "HSE06, DD-r²SCAN, HISS and r²SCAN"}, "range_of_λ_among_the_hybrids_as_percent_of_its_mean": 17}, "atoms_in_HSE06": {"orbital_that_takes_the_carrier": "By Löwdin's projections at x = 0.75 and one k-point, which can make like atoms differ, it has 14% on Ga2 (mostly p), 11% on Ga3 (mostly p) and 11% on Ga4 (mostly p), and 11% on the half of the atoms that is furthest from the defect.", "bonds_and_near_distances_that_change_most_Å_from_+2_to_+1": ["Ga1–Ga2 4.442 → 4.176", "Ga4–Ga1 4.493 → 4.274", "Ga3–Ga1 4.481 → 4.267", "O4–Ga1 2.039 → 2.110", "Ga2–O10 1.841 → 1.905", "Ga8–O8 2.140 → 2.090", "O6–Ga5 2.148 → 2.099", "Ga6–O7 2.150 → 2.101", "Ga7–O9 2.133 → 2.085"], "shortest_distances_between_a_vacancy's_neighbours_Å": ["Ga–Ga 3.35 → 3.19 (3.04 in the perfect crystal)", "Ga–Ga 3.42 → 3.23 (3.11 in the perfect crystal)", "Ga–Ga 3.43 → 3.23 (3.11 in the perfect crystal)", "Ga–Ga 4.44 → 4.18 (3.28 in the perfect crystal)", "Ga–Ga 4.48 → 4.27 (3.45 in the perfect crystal)", "Ga–Ga 4.49 → 4.27 (3.45 in the perfect crystal)"], "columns": "atom | place at x = 0, in Å from the defect's middle | move to x = 1, in Å | moments at x = 0 and 1, in μB | Bader charges likewise", "nearest_atoms": ["Ga1 | -1.02 0.00 0.79 | 0.10 0.00 -0.10 | 0.00 0.04 | 1.95 1.93", "O1 | 0.21 0.01 2.09 | -0.01 -0.01 0.00 | 0.00 0.01 | -1.31 -1.32", "O2 | -1.14 1.55 -0.13 | -0.01 0.03 -0.01 | 0.00 0.01 | -1.33 -1.33", "O3 | -1.14 -1.54 -0.13 | 0.00 -0.04 0.00 | 0.00 0.01 | -1.33 -1.33", "O4 | -3.06 0.00 0.83 | 0.03 0.00 -0.01 | 0.00 0.00 | -1.34 -1.35", "Ga2 | 3.28 0.00 -0.31 | -0.16 0.00 -0.03 | 0.00 0.17 | 2.01 1.80", "Ga3 | 1.37 1.68 -2.61 | 0.00 -0.08 0.07 | 0.00 0.13 | 2.01 1.88", "Ga4 | 1.38 -1.68 -2.61 | -0.01 0.08 0.08 | 0.00 0.13 | 2.01 1.88", "O5 | 1.61 0.00 -3.53 | 0.06 0.00 -0.06 | 0.00 0.04 | -1.33 -1.34", "O6 | 3.15 1.43 -1.76 | 0.05 0.07 -0.01 | 0.00 0.05 | -1.33 -1.34", "O7 | 3.16 -1.43 -1.77 | 0.05 -0.07 0.00 | 0.00 0.05 | -1.33 -1.34", "O8 | 1.20 -3.00 -1.08 | 0.00 -0.04 0.01 | 0.00 0.01 | -1.34 -1.34", "O9 | 1.20 3.00 -1.08 | 0.00 0.04 0.01 | 0.00 0.01 | -1.34 -1.34", "Ga5 | 3.05 3.04 -0.35 | 0.01 0.00 -0.01 | 0.00 0.01 | 2.05 2.05", "Ga6 | 3.06 -3.04 -0.35 | 0.01 0.00 -0.01 | 0.00 0.01 | 2.05 2.05", "O10 | 5.10 0.00 -0.03 | -0.10 0.00 -0.01 | 0.00 0.00 | -1.34 -1.34", "Ga7 | 1.35 4.62 -2.46 | 0.00 -0.04 0.00 | 0.00 0.00 | 2.05 2.05", "Ga8 | 1.36 -4.63 -2.47 | -0.01 0.03 0.01 | 0.00 0.00 | 2.05 2.05"]}, "curves_in_HSE06": {"columns": "x | Q in u½Å | the cell's energy in eV above its own minimum, of v_O(+2) | of v_O(+1). Brackets mark a point that the curve leaves out, as one charge's electrons are changing their state there or before it, and a dash one that wasn't obtained.", "points": ["-1.86 | -5.22 | 2.600 | (2.935)", "-1.37 | -3.83 | 1.400 | (1.747)", "-0.89 | -2.50 | 0.600 | (0.947)", "-0.43 | -1.21 | 0.140 | (0.462)", "0.00 | 0.00 | 0.000 | (0.233)", "0.25 | 0.70 | 0.047 | (0.154)", "0.50 | 1.40 | 0.188 | (0.083)", "0.75 | 2.10 | 0.423 | 0.024", "1.00 | 2.80 | 0.750 | 0.000", "1.62 | 4.54 | 1.956 | 0.210", "2.03 | 5.68 | 3.034 | 0.619", "2.51 | 7.02 | 4.561 | 1.408", "3.01 | 8.43 | 6.404 | 2.599"]}, "host_crystal": {"primitive_cell_Å": ["0.0000 3.0398 0.0000", "-1.3888 0.0000 5.6410", "6.1283 -1.5199 0.0022"], "supercell_matrix": [[-2, -2, -1], [-4, 1, 0], [1, -1, -2]], "nearest_image_Å": 12.6, "means_over_directions_in_r²SCAN": {"optical_permittivity": 3.78, "static_permittivity": 11.0, "mean_longitudinal_optical_phonon_meV": 80}, "masses_of_one_band_and_valley_in_HSE06": {"electron": {"density_of_states": 0.27, "harmonic_mean": 0.27}, "hole": {"density_of_states": 3.7, "harmonic_mean": 3.6}}}, "notes_on_the_results": {"notes_with_values_in_HSE06_unless_they_name_another_method": ["This v_O(+1) lies 0.58 eV above the lowest that was found at that charge, which lies on site 1 of O's 3 kinds (3 Ga at a mean 1.91 Å in the crystal). The level between the two charges' lowest states, which needs a change of site, is at 3.32 eV from the valence band's edge.", "v_O(+1) is never the lowest charge (a negative U), by at least 0.55 eV: +2 and 0 are equal at 2.77 eV from the valence band's edge, though their lowest states and its own aren't all on one kind of site."]}, "run_times": ["HSE06 relaxation and search for lower electronic states in our DFT code, 4 runs (169 atoms): 19 to 25 s each on one H200.", "HSE06 in our DFT code: both charges' relaxations, the points of both curves, and the searches for lower electronic states (169 atoms): 169 s on one H200.", "HSE06 relaxation of the perfect supercell, and band edges in the primitive cell, in our DFT code (170 atoms): 19 s on one H200.", "HSE06 electron–phonon couplings with the band edges in our DFT code (169 atoms): 107 s on one H200.", "DD-r²SCAN in our DFT code: both charges' relaxations, the points of both curves, and the searches for lower electronic states (169 atoms): 239 s on one H200.", "DD-r²SCAN relaxation of the perfect supercell, and band edges in the primitive cell, in our DFT code (170 atoms): 17 s on one H200.", "HISS in our DFT code: both charges' relaxations, the points of both curves, and the searches for lower electronic states (169 atoms): 240 s on one H200.", "HISS relaxation of the perfect supercell, and band edges in the primitive cell, in our DFT code (170 atoms): 51 s on one H200.", "r²SCAN in our DFT code: both charges' relaxations, the points of both curves, and the searches for lower electronic states (169 atoms): 953 s on 32 vCPUs (Intel Xeon).", "r²SCAN relaxation of the perfect supercell, and band edges in the primitive cell, in our DFT code (170 atoms): 20 s on 32 vCPUs (AMD EPYC)."]}